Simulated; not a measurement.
{"formula": "Mn15Si26", "space_group": "I-42d", "property": "a calculation that gave no result", "of": "relaxed structure and ground state", "method": {"name": "OFR2", "program": "VASP 6.6.1", "in_general": "The crystal is relaxed with density functional theory in VASP, a plane-wave PAW code, using OFR2, a meta-GGA functional that takes the density's Laplacian in place of the orbitals' kinetic energy, with spin. DFT starts from a learned potential's guess (PET-MAD or PET-OMat) where that lies near the starting structure, and from the starting structure too where the guess goes far. A few collinear magnetic orders are tried wherever a moment survives, and the relaxation keeps the starting symmetry unless such an order lowers it. All this is at 0 K, for perfectly ordered crystals, without zero-point energy, spin–orbit coupling, a Hubbard U or long-range dispersion forces. VASP gives the energies, forces and stresses, and our own optimiser moves the atoms and the cell, with the stress corrected for the finite cutoff. In our tests 14 of 17 magnets with up to four atoms gave a result, for 4 to 38 core-hours each, and most larger ones hadn't after three hours on 16 CPUs. Its stress missed its energy's slope by enough to move the volumes of elemental H, Mn and Fe by 4 to 5%, and its forces on Zr were noisy by up to 0.08 eV/Å. Two elements that it doesn't take here converged in it to energies that seem too low by over 0.1 eV per atom, and a compound could do the same."}, "notes": ["Its times may leave out other runs that it had begun."], "structure": {"relaxed_in": null, "starting_structure": "a measured one from the Crystallography Open Database", "before_relaxation": {"space_group": "I-42d", "cell": {"a": 5.531, "c": 65.311}, "sites": [["Mn", "4a", 0, 0, 0], ["Mn", "8c", 0, 0, 0.0653], ["Mn", "8c", 0, 0, 0.133], ["Mn", "8c", 0, 0, 0.1996], ["Mn", "8c", 0, 0, 0.2669], ["Mn", "8c", 0, 0, 0.3326], ["Mn", "8c", 0, 0, 0.4013], ["Mn", "8c", 0, 0, 0.4644], ["Si", "8d", 0.3479, 0.25, 0.125], ["Si", "16e", 0.1485, 0.6811, 0.2189], ["Si", "16e", 0.1523, 0.2256, 0.8937], ["Si", "16e", 0.1555, 0.7161, 0.4881], ["Si", "16e", 0.1566, 0.1657, 0.432], ["Si", "16e", 0.1591, 0.1878, 0.1652], ["Si", "16e", 0.1642, 0.6833, 0.952]]}}, "notes_on_the_results": {"notes": ["It was stopped before it finished."]}, "run_times": {"this_calculation": ["The learned potential PET-OMat, first guess at the structure, which DFT may not use (82 atoms): 13 s on 4 vCPUs (AMD EPYC).", "VASP, OFR2 single point (82 atoms, 25 k-points, spin-polarised, light settings): 1.8 h on 16 vCPUs (AMD EPYC).", "The learned potential PET-OMat, finite-difference Hessian to precondition DFT's relaxation (82 atoms): 16 s on 4 vCPUs (AMD EPYC).", "VASP, OFR2 relaxation, unfinished (82 atoms, 49 k-points, spin-polarised): 10 h on 32 vCPUs (AMD EPYC).", "Together these used 350 vCPU-hours."]}}